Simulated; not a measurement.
{"formula": "Mg6Pt5Ga", "space_group": "Immm", "property": "optical response and colour of a metal", "method": {"name": "r²SCAN", "program": "dft", "known_error": "In our tests on 21 metals, its reflectance near 633 nm missed the measured one by 4 percentage points in the median, but by 19 to 28 in copper, TiN and AuAl₂, and in an earlier test by 38 in VN."}, "notes": ["The spectrum is that of independent particles, without local fields or spin–orbit coupling. The free electrons' damping isn't calculated, but taken as 0.1 eV. The transitions between bands are smeared by 0.1 eV, and their lifetimes, which would smooth peaks and dips, are left out.", "A reflectance is a flat surface's at normal incidence, and the colour is that of its mirror reflection in daylight. They and ε are means over polarisations. The film is free-standing and has that mean ε, and the sunlight is AM1.5G. The sphere is far smaller than the wavelength, and a value for a range is a mean over photon energy.", "The lowest plasmon is taken as the first energy at which ε₁ rises through zero with an ε₂ under 2, or under 5 if that zero is sharp. The strongest peak of energy loss can lie far higher. Over 8 eV ε₁ often grazes zero, so the plasmon can be many eV wide, and another zero could have counted. Its energy hasn't been tested against measurement."], "structure": {"cell": {"a": 4.16, "b": 7.63, "c": 11.97}, "sites": [["Mg", "4g", 0, 0.2202, 0], ["Mg", "8l", 0, 0.2684, 0.3291], ["Pt", "2b", 0, 0.5, 0.5], ["Pt", "4i", 0, 0, 0.1802], ["Pt", "4j", 0.5, 0, 0.3547], ["Ga", "2c", 0.5, 0.5, 0]], "relaxed_in": "r²SCAN", "starting_structure": "a calculated one from the Alexandria database"}, "values": {"unscreened_plasma_energy_of_free_electrons_eV": 5.82, "least_unscreened_plasma_energy_over_polarisations_eV": 4.74, "polarisation_of_plasmon_and_onset": "along b", "lowest_plasmon_eV": 13.82, "interband_onset_eV": null, "reflectance_percent": {"450 nm": 58, "550 nm": 64, "633 nm": 67, "650 nm": 68}, "permittivity_at_633_nm": {"ε1": -11, "ε2": 15}, "interband_ε2": {"0.5 eV": 90, "0.75 eV": 51, "1 eV": 34, "1.25 eV": 23, "1.5 eV": 18, "2 eV": 14, "3 eV": 9.2, "5 eV": 6.0}, "plasmonic_quality_−ε1/ε2_at_633_nm": 0.73, "colour_CIELAB": {"L*": 84, "a*": 0, "b*": 6, "C*": 6}, "sunlight_absorbed_by_an_opaque_piece_percent": 29, "daylight_through_a_10_nm_film_percent": 30, "width_of_hyperbolic_range_eV": 0.0, "absorption_of_a_small_sphere_in_water_um2_per_um3": {"400 to 700 nm": 21, "700 to 1350 nm": 3.8}, "mean_interband_ε2_from_800_to_2500_nm": 39}, "ground_state": {"method": "r²SCAN", "program": "dft", "energy_above_hull_meV_per_atom": 68, "magnetic_order": "none"}, "notes_on_the_results": {"notes": ["The free electrons' plasma energy is 5.82 eV (5.4 along a, 7.1 along b and 4.7 along c). The plasmon is given for light polarised along b, where the crystal conducts best. That polarisation's ε₁ first rises through zero at 8.41 eV, but with an ε₂ of 2.8 that is too damped to count as a plasmon. With such a loss a zero counts only if its width is under a fifth of its energy, and this one's width is more than that energy. The lowest zero that is sharp, or has little loss, is the plasmon at 13.82 eV.", "For light polarised along b, the ε₂ of the transitions between bands is already over 1 at 0.3 eV, the lowest energy that is looked at, so no onset is given. A clear window, in which it stays under 1 just above the plasmon, is looked for only where the plasmon lies under 5 eV.", "At 633 nm, by axis, ε is −7.2 + 16i along a, −16 + 11i along b and −9.7 + 18i along c. Depending on the polarisation, it reflects 61% along a, 77% along b and 64% along c, a contrast of 16 points.", "The absorption of a small sphere of it in water has no strong, clear peak between 0.5 and 5 eV, but rises to 79 μm² per μm³ by 5 eV. The sphere's plasmon needs ε₁ near −3.5 and a small ε₂."]}, "run_times": {"this_property": ["r²SCAN single point with independent-particle optics (12 atoms, 324 k-points, 162-point k-mesh for the optics, 166 bands, k·p interpolation between the k-points): 1.7 min on 4 vCPUs (AMD EPYC)."]}}